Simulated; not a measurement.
{"subject": "Segregation of Pd to the coincidence interface of Cu(111) with Si-terminated 3C-SiC(111)", "series": ["Guests at the coincidence interface of Cu(111) with Si-terminated 3C-SiC(111), in which the guest changes", "Pd at the interfaces of Cu (fcc), in which the other material or the faces that meet changes"], "method": "Plane-wave PAW r²SCAN, at a cutoff of 450 eV, with no spin–orbit coupling, zero-point energy or entropy. The periodic cell has 163 sites and one guest for every 0.72 nm² of the interface, 9.1 Å from its images. Its size is fixed, and its second interface, whose atoms are held, is 14.4 Å away across the Cu. The learned potential PET-MAD proposed forms at the interface from 25 starts. r²SCAN relaxed 7 of those forms, mostly the likeliest to be lowest. The perfect crystal, in a cell of 108 sites, was searched likewise. The starts had the guest both on sites and in holes, and an atom that it replaces goes to the perfect crystal. A guest beside a vacancy wasn't tried, and a large one may lie lower there. Nor was it tried on the sites of the SiC or inside that, where it may lie lower. Relaxations ran to 0.015 eV/Å, looser than the program's default, on 6 k-points with a Gaussian smearing of 0.25 eV. Each energy is a single point on 34 k-points, at a smearing of 0.15 eV, with a search for lower electronic states, extrapolated to no smearing. In those the program solves a few k-points and interpolates to the rest, which isn't its default, and the search's trials take a coarser mesh. The other cells' meshes are about as dense. The other methods are such single points on r²SCAN's lowest structures, scaled to their own volume of Cu: PBEsol (390 eV, lengths × 0.9964) and RPBE (390 eV, lengths × 1.0269). Neighbours are an element's atoms up to 1.25 times as far as its nearest. A segregation energy is a form's energy less that of the guest's lowest form in the perfect crystal, so a negative one means that the interface binds it. Whether the guest would dissolve or precipitate isn't tested.", "known_errors": "In our tests on 6 cases at interfaces, twice the area moved the lowest segregation energy by 0.04 eV on average (8% of the mean size, and at most 0.11 eV), and the change in the work of separation by 0.07 eV on average (8% of the mean size, and at most 0.18 eV). Harder searches on other potentials found a form over 0.05 eV lower, in the bulk or at the interface, in none of 20 random cases, and on the faces in 4 of 20. None of those tests had a compound wire or SiO2. ", "lab_check": "Too few measurements could be compared to pass or fail our segregation energies at interfaces. Against the only one, a loosely measured enthalpy at Al's interface with Al₂O₃, r²SCAN bound the guest too weakly, by 57% of the measured size.", "clean_interface": {"method": "r²SCAN", "surface_cells_of_wire_and_partner": [13, 9], "angle_between_their_shortest_lattice_vectors_deg": 13.9, "wire_strain_percent": 0, "partner_principal_strains_percent": [-1.4, -1.4], "wire_thickness_A": 14.4, "partner_thickness_A": 10.3, "wire_atoms_in_a_full_layer": 13, "wire_atoms_added_at_the_interface": 0, "wires_outer_layers": [{"atoms": 13, "spacing_from_the_partners_first_layer_A": 2.2}], "pairs_across_the_interface": {"Cu-C": {"shortest_A": 2.81}, "Cu-Si": {"shortest_A": 2.33, "within_2.92_A": {"pairs_per_nm2": 26.4, "mean_A": 2.55}}}, "work_of_separation_J_m2": 3.3, "work_of_parting_one_layer_within_the_wire_J_m2": 2.95, "found_by": "learned potentials' searches over translations and the number of the wire's atoms, with the lowest forms relaxed in r²SCAN. The orientation and termination were chosen, and the interface was kept sharp."}, "in_the_perfect_crystal": [{"form": "in place of Cu", "r²SCAN": {"site_without_the_guest": {"neighbours": "12 Cu at a mean 2.53 Å", "Voronoi_volume_A3": 11.4}, "guest_to_neighbours_A": {"Cu": [2.57, 2.57, 2.57, 2.57, 2.57, 2.57, 2.57, 2.57, 2.57, 2.57, 2.57, 2.57]}, "guest_Voronoi_volume_A3": 12.0, "largest_move_of_the_host_A": 0.04, "guest_Bader_charge_e": -0.41, "guest_Hirshfeld_moment_muB": 0.0}, "PBEsol": {"guest_Hirshfeld_moment_muB": 0.0}, "RPBE": {"guest_Hirshfeld_moment_muB": 0.0}}], "at_the_interface": [{"form": "in place of Cu, 1.2 Å from the plane", "such_places_per_nm2": 1.39, "r²SCAN": {"site_without_the_guest": {"neighbours": "1 Si at a mean 2.33 Å and 9 Cu at a mean 2.52 Å", "Voronoi_volume_A3": 11.9}, "guest_to_neighbours_A": {"Si": [2.33], "Cu": [2.56, 2.56, 2.56, 2.57, 2.57, 2.57, 2.57, 2.57, 2.57]}, "guest_Voronoi_volume_A3": 12.6, "largest_move_of_the_host_A": 0.06, "guest_Bader_charge_e": -0.76, "guest_Hirshfeld_moment_muB": 0.0, "segregation_energy_eV": -0.26}, "PBEsol": {"guest_Hirshfeld_moment_muB": 0.0}, "RPBE": {"guest_Hirshfeld_moment_muB": 0.0}}, {"form": "in place of Cu, 1.0 Å from the plane", "such_places_per_nm2": 4.17, "r²SCAN": {"site_without_the_guest": {"neighbours": "9 Cu at a mean 2.56 Å, 3 Si at a mean 2.78 Å and 1 C at a mean 2.81 Å", "Voronoi_volume_A3": 12.4}, "guest_to_neighbours_A": {"Si": [2.51, 2.61, 2.93], "Cu": [2.55, 2.59, 2.6, 2.6, 2.6, 2.61, 2.7, 2.71, 2.72], "C": [2.73]}, "guest_Voronoi_volume_A3": 12.9, "largest_move_of_the_host_A": 0.12, "guest_Bader_charge_e": -0.46, "guest_Hirshfeld_moment_muB": 0.0, "segregation_energy_eV": -0.23}}, {"form": "in place of Cu, 1.1 Å from the plane", "such_places_per_nm2": 4.17, "r²SCAN": {"site_without_the_guest": {"neighbours": "1 Si at a mean 2.38 Å, 9 Cu at a mean 2.53 Å and 3 C at a mean 3.47 Å", "Voronoi_volume_A3": 12.3}, "guest_to_neighbours_A": {"Si": [2.35], "Cu": [2.55, 2.56, 2.56, 2.57, 2.57, 2.59, 2.6, 2.62, 2.66], "C": [3.04, 3.54, 3.7]}, "guest_Voronoi_volume_A3": 12.9, "largest_move_of_the_host_A": 0.09, "guest_Bader_charge_e": -0.65, "guest_Hirshfeld_moment_muB": 0.0, "segregation_energy_eV": -0.22}}, {"form": "in place of Cu, 1.2 Å from the plane", "such_places_per_nm2": 4.17, "r²SCAN": {"site_without_the_guest": {"neighbours": "1 Si at a mean 2.39 Å, 9 Cu at a mean 2.53 Å and 4 C at a mean 3.61 Å", "Voronoi_volume_A3": 12.3}, "guest_to_neighbours_A": {"Si": [2.35], "Cu": [2.55, 2.56, 2.56, 2.56, 2.58, 2.6, 2.6, 2.6, 2.63], "C": [3.21, 3.34, 3.78, 4.0]}, "guest_Voronoi_volume_A3": 12.9, "largest_move_of_the_host_A": 0.15, "guest_Bader_charge_e": -0.67, "guest_Hirshfeld_moment_muB": 0.0, "segregation_energy_eV": -0.21}}, {"form": "in place of Cu, 1.1 Å from the plane (the roomiest site)", "such_places_per_nm2": 4.17, "r²SCAN": {"site_without_the_guest": {"neighbours": "9 Cu at a mean 2.54 Å, 3 Si at a mean 2.83 Å and 3 C at a mean 3.37 Å", "Voronoi_volume_A3": 12.4}, "guest_to_neighbours_A": {"Si": [2.53, 2.62, 2.99], "Cu": [2.55, 2.58, 2.58, 2.58, 2.59, 2.59, 2.66, 2.68, 2.68], "C": [3.07, 3.35, 3.42]}, "guest_Voronoi_volume_A3": 12.9, "largest_move_of_the_host_A": 0.12, "guest_Bader_charge_e": -0.49, "guest_Hirshfeld_moment_muB": 0.0, "segregation_energy_eV": -0.2}}, {"form": "in place of Cu, 3.2 Å from the plane (the tightest site)", "such_places_per_nm2": 4.17, "r²SCAN": {"site_without_the_guest": {"neighbours": "12 Cu at a mean 2.53 Å", "Voronoi_volume_A3": 11.4}, "guest_to_neighbours_A": {"Cu": [2.56, 2.56, 2.56, 2.56, 2.57, 2.57, 2.57, 2.57, 2.57, 2.58, 2.58, 2.62]}, "guest_Voronoi_volume_A3": 12.1, "largest_move_of_the_host_A": 0.1, "guest_Bader_charge_e": -0.43, "guest_Hirshfeld_moment_muB": 0.0, "segregation_energy_eV": 0.0}}], "lowest_form": {"segregation_energy_eV": {"r²SCAN": -0.26, "PBEsol": -0.23, "RPBE": -0.26}, "agreement": "The methods agree on the sign. In r²SCAN, PBEsol and RPBE the interface binds the guest. They span 0.03 eV, or 12% of the largest."}, "cohesion": {"method": "The cell is parted between its two materials by 13 Å of vacuum, with a dipole correction, and relaxed. The change in the work of separation is the guest's energy on the faces less that in its lowest form at the interface (Rice and Wang's measure), so a positive one strengthens it and a negative one embrittles it. This is ideal brittle parting, with no plasticity, and it matters only as far as the guest gathers there. r²SCAN relaxed 5 of the potential's forms on the faces. The two materials stay joined at the cell's second interface.", "lab_check": "This sort missed its lab check, of the sign of a guest's effect on adhesion. With the guest in the lowest form that counted on either face, r²SCAN (in some cases r²SCAN+rVV10) had the right sign in 12 of 13 cases where it lowers a measured adhesion, and in 6 of 11 where it raises one (3 of 11 before we found values on oxides' faces unsound, and stopped counting them). With the guest kept on the wire's face those were 9 of 13 and 9 of 11. Most of the measurements are loose, and a bare face can be far more reactive than a real one.", "doubts": ["Some of these results are doubtful; see the notes after them."], "with_the_guest_on_the_face_of_the_wire": {"form": "in place of Cu, in the outermost plane of the face of Cu", "r²SCAN": {"site_without_the_guest": {"neighbours": "9 Cu at a mean 2.52 Å"}, "guest_to_neighbours_A": {"Cu": [2.57, 2.57, 2.57, 2.57, 2.57, 2.57, 2.6, 2.6, 2.6]}, "largest_move_of_the_host_A": 0.06, "guest_Bader_charge_e": -0.39, "guest_Hirshfeld_moment_muB": 0.0, "change_in_work_function_eV": 0.0, "segregation_energy_eV": -0.18}, "PBEsol": {"guest_Hirshfeld_moment_muB": 0.0}, "RPBE": {"guest_Hirshfeld_moment_muB": 0.0}, "change_in_work_of_separation_eV_per_guest": {"r²SCAN": 0.08, "PBEsol": 0.09, "RPBE": 0.13}, "at_this_coverage": {"r²SCAN": {"J_m2": 0.02, "percent_of_the_clean_work": 0.5}}, "agreement": "The methods agree on the sign. In r²SCAN, PBEsol and RPBE it raises the work of this parting, which isn't the easiest. They span 0.05 eV, or 38% of the largest."}, "with_the_guest_on_the_face_of_the_other_material": {"form": "added, 1.8 Å beyond the outermost plane of the face of SiC", "r²SCAN": {"guest_to_neighbours_A": {"Si": [2.43, 2.43, 2.43], "C": [3.05, 3.05, 3.05]}, "largest_move_of_the_host_A": 0.14, "guest_Bader_charge_e": -0.74, "guest_Hirshfeld_moment_muB": 0.14, "change_in_work_function_eV": -1.01, "segregation_energy_eV": -0.46}, "PBEsol": {"guest_Hirshfeld_moment_muB": 0.12}, "RPBE": {"guest_Hirshfeld_moment_muB": 0.12}, "change_in_work_of_separation_eV_per_guest": {"r²SCAN": -0.2, "PBEsol": -0.47, "RPBE": -0.44}, "at_this_coverage": {"r²SCAN": {"J_m2": -0.04, "percent_of_the_clean_work": -1.3}}, "agreement": "The methods agree on the sign. In r²SCAN, PBEsol and RPBE it lowers the work of separation of the interface. They span 0.27 eV, or 57% of the largest."}, "notes_on_the_results": {"doubts": ["In r²SCAN, PBEsol and RPBE, on the faces, the cell without the guest is magnetic, and the guest can change its moments.", "The clean Cu parts more easily within itself, so this isn't where the joint would break, and its own atoms may also gain by staying on the other face."]}}, "structure": {"about": "The lowest form at the interface, relaxed in r²SCAN, in Å, from the guest outwards. The interface is normal to z.", "cell": [[8.849, 2.189, 0.0], [-6.32, 6.568, 0.0], [0.0, 0.0, 24.691]], "atoms": "Pd 0.00 0.00 0.00; Si -0.02 0.00 2.33; Cu -1.30 0.74 -2.08; Cu 1.29 0.75 -2.08; Cu 0.01 -1.50 -2.08; Cu -2.56 -0.06 0.07; Cu 1.23 2.25 0.07; Cu 1.34 -2.19 0.06; Cu -1.21 -2.27 0.03; Cu -1.36 2.19 0.04; Cu 2.57 0.08 0.04; C 1.24 1.23 2.97; C 0.42 -1.71 2.96; C -1.71 0.47 2.96; Cu -0.02 2.90 -2.00; Cu -2.50 -1.47 -2.00; Cu 2.53 -1.43 -2.00; Si 2.92 0.74 2.30; Si -0.85 -2.92 2.30; Si -2.13 2.17 2.30; Si 2.11 -2.19 2.31; Si 0.82 2.94 2.31; Si -2.98 -0.75 2.31; Cu 2.54 2.91 -1.98; Cu -0.01 1.46 -4.09; Cu -3.80 0.74 -1.97; Cu 1.27 -0.73 -4.09; Cu -1.27 -0.74 -4.09; Cu 1.26 -3.66 -1.98; Cu 3.79 -2.15 0.12; Cu -2.56 2.94 -1.99; Cu 3.83 0.75 -1.99; Cu -1.26 -3.69 -1.99; Cu -3.80 2.19 0.21; C 3.36 -0.97 2.96; C -0.87 3.41 2.96; C -2.54 -2.44 2.96; Cu 2.54 1.47 -4.08; Cu -2.55 1.47 -4.07; Cu 0.00 -2.94 -4.08; Cu -5.05 0.01 0.21; Cu 5.09 -0.01 0.13; Si 1.24 1.22 4.86; Si 0.41 -1.71 4.86; Si -1.71 0.48 4.86; C -3.80 2.67 2.97; C -4.66 -0.25 2.97; Cu 1.26 3.63 -4.05; Cu 2.51 -2.91 -4.05; Cu -3.78 -0.72 -4.05; Cu 3.80 -0.72 -4.05; Cu -1.28 3.65 -4.05; Cu -2.53 -2.93 -4.05; Cu 5.06 -1.46 -1.97; Si 5.04 -1.46 2.28; C 1.67 -0.48 5.48; C -0.44 1.70 5.48; C -1.28 -1.22 5.48; Si -5.07 1.46 2.33; Si 3.35 -0.97 4.86; Si -0.86 3.40 4.86; Si -2.54 -2.44 4.86; Cu -0.01 0.00 -6.14; C 2.51 2.43 5.49; C 0.83 -3.41 5.49; C -3.39 0.97 5.49; Cu 1.25 2.19 -6.13; Cu 1.26 -2.19 -6.13; Cu 2.53 0.01 -6.13; Cu -2.53 0.00 -6.13; Cu -1.27 -2.20 -6.13; Cu -1.28 2.19 -6.13; Cu -5.06 1.46 -4.05; Cu 6.30 -2.21 0.13; Cu -6.31 2.18 0.20; Si -3.81 2.67 4.87; Si -4.66 -0.24 4.87; C 3.77 -2.67 5.49; C 4.62 0.24 5.49; Cu 3.78 -2.18 -6.12; Cu -3.81 2.19 -6.12; Si 1.67 -0.49 7.38; Si -0.44 1.70 7.38; Si -1.28 -1.22 7.38; C -6.76 1.95 2.97; Cu 5.06 0.00 -6.12; Cu -5.06 0.00 -6.13; C -0.02 0.00 8.00; Si 2.51 2.43 7.39; Si 0.82 -3.41 7.39; Si -3.39 0.97 7.39; Cu 1.25 0.73 -8.19; Cu -0.01 -1.46 -8.19; Cu -1.28 0.73 -8.19; Si -6.76 1.95 4.87; C 2.93 0.72 8.01; C 2.08 -2.18 8.01; C 0.82 2.91 8.01; C -0.87 -2.92 8.01; C -2.12 2.19 8.01; C -2.96 -0.73 8.01; Cu 2.52 -1.45 -8.19; Cu -0.02 2.92 -8.19; Cu -2.53 -1.47 -8.19; Si 3.77 -2.67 7.39; Si 4.62 0.24 7.39; C 6.72 -1.95 5.49; Cu 2.52 2.92 -8.18; Cu 1.25 -3.64 -8.18; Cu -3.80 0.73 -8.18; Cu 3.79 0.73 -8.19; Cu 6.31 -2.19 -6.12; Cu -1.28 -3.66 -8.19; Cu -2.55 2.93 -8.19; Cu -6.33 2.18 -6.12; C 5.04 -1.46 8.02; C -5.07 1.46 8.00; Cu 5.04 -1.46 -8.20; Si -0.02 0.00 9.89; Si 6.72 -1.95 7.39; Cu 1.25 -0.71 -10.25; Cu -0.03 1.45 -10.25; Cu -1.27 -0.74 -10.25; Si 2.94 0.73 9.91; Si 2.08 -2.19 9.92; Si 0.83 2.91 9.92; Si -0.86 -2.93 9.91; Si -2.13 2.19 9.91; Si -2.96 -0.73 9.92; Cu 2.53 1.46 -10.24; Cu -0.03 -2.94 -10.24; Cu -2.56 1.48 -10.24; C 1.25 1.20 10.53; C 0.39 -1.70 10.53; C -1.69 0.50 10.53; Cu 2.49 -2.89 -10.24; Cu 1.23 3.62 -10.24; Cu -3.78 -0.73 -10.24; Cu 3.79 -0.71 -10.27; Cu -1.31 3.65 -10.27; Cu -2.54 -2.94 -10.27; C 3.35 -0.98 10.54; C -0.86 3.40 10.54; C -2.55 -2.43 10.54; Si -5.07 1.46 9.91; Si 5.04 -1.46 9.93; C -4.65 -0.25 10.48; C -3.81 2.68 10.48; Cu -5.07 1.46 -10.23; Cu -0.02 0.00 -12.34; Cu 1.29 2.08 -12.29; Cu 1.13 -2.18 -12.29; Cu -2.47 0.09 -12.29; Cu 2.55 -0.03 -12.34; Cu -1.28 2.24 -12.34; Cu -1.33 -2.21 -12.34; C -6.76 1.94 10.48; Cu -3.85 2.27 -12.26; Cu 3.73 -2.14 12.34; Cu -4.98 -0.01 -12.26; Cu 5.11 0.01 12.34; Cu -6.39 2.11 -12.26; Cu 6.28 -2.26 12.34"}, "run_times": ["relaxations with the learned potential PET-MAD, which propose the guest's sites, 3 runs (108 to 163 atoms): 156 to 382 s each on 16 vCPUs (AMD EPYC).", "r²SCAN relaxation, 13 runs (108 to 163 atoms): 95 to 581 s each on 8 vCPUs (AMD EPYC, Intel Xeon).", "r²SCAN single point, with a search for lower electronic states, in the DFT code, 8 runs (108 to 163 atoms): 354 to 1,161 s each on 16 vCPUs (AMD EPYC, Intel Xeon).", "PBEsol stresses of the perfect crystal, for its lattice, in the DFT code (1 atoms): 4 s on 16 vCPUs (AMD EPYC).", "PBEsol single point, with a search for lower electronic states, in the DFT code, 2 runs (108 atoms): 428 to 549 s each on 8 vCPUs (AMD EPYC).", "RPBE stresses of the perfect crystal, for its lattice, in the DFT code (1 atoms): 5 s on 16 vCPUs (AMD EPYC).", "RPBE single point, with a search for lower electronic states, in the DFT code, 2 runs (108 atoms): 426 to 768 s each on 8 vCPUs (AMD EPYC, Intel Xeon).", "r²SCAN single point, with a search for lower electronic states, in the DFT code, 2 runs (163 atoms): 42 to 86 s each on one H200.", "PBEsol single point, with a search for lower electronic states, in the DFT code, 3 runs (163 to 164 atoms): 27 to 82 s each on one H100.", "PBEsol single point, with a search for lower electronic states, in the DFT code, 2 runs (163 atoms): 23 to 76 s each on one H200.", "RPBE single point, with a search for lower electronic states, in the DFT code, 3 runs (163 to 164 atoms): 42 to 95 s each on one H100.", "RPBE single point, with a search for lower electronic states, in the DFT code, 2 runs (163 atoms): 25 to 63 s each on one H200.", "r²SCAN relaxation (163 atoms): 30 s on one H200.", "r²SCAN relaxation, 6 runs (163 to 164 atoms): 20 to 30 s each on one H100.", "r²SCAN single point, with a search for lower electronic states, in the DFT code, 3 runs (163 to 164 atoms): 96 to 201 s each on one H100."]}